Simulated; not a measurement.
{"material": "amorphous C₆₉H₃₁ at 1.960 g/cm³", "family": "covalent amorphous films", "design": {"base": "C", "second": "H", "second_percent": 31, "third": null, "third_percent": 0, "fourth": null, "fourth_percent": 0, "packing": 71}, "nominal_atomic_percent": {"C": 69.0, "H": 31.0}, "method": "One cell of this glass, which learned potentials quenched from the melt and DFT then relaxed. One cell's values scatter about the glass's. Springs hindered gas molecules from forming while it was hot, and where there is Si they also hinder any O from bonding to C or H. The density is an input. So fast a quench leaves far more dangling bonds than a real film has, and the composition may really crystallise or unmix. VASP then calculated the cells in r²SCAN+rVV10 at one k-point, without spin. A cell counts as relaxed if no force is over 0.15 eV/Å. A learned potential proposes how the ions follow a strain or a field, and directions in which it slides are pinned. That can leave one cell's modulus a fifth too high. The moduli are Voigt's averages, an upper bound. Neighbours are counted within 0.4 Å of the sum of their covalent radii but not across four-membered rings, and their means are over the atoms other than hydrogen. The mean bond length averages each kind of bond's median, and leaves out bonds to hydrogen. The formation energy is from the elements' crystals and molecules, whose runs had their own cutoff and k-meshes, with no correction. The electrons' responses are plain r²SCAN's. The spectrum is of independent electrons on a finer mesh, with the empty bands raised by HSE06's shift. The index is at 633 nm, from ε∞ in a finite field, with that spectrum's dispersion. A defect's absorption can pull a cell's index below √ε∞.", "check_against_measurements": {"summary": "Against measurements on deposited films, at their measured densities, this method's mean error, and its root-mean-square error in a change, were: Young's modulus 15% high and 31% (9 cases, and 4 with no value); index 31% high and 76% (10 cases, and 7 with no value); dielectric constant κ 4% low and 23% (13 cases, and 1 with no value). Over amorphous materials of all sorts, they were 1% high and 2% for 50 bond lengths, and 1% high and 13% for 53 coordination numbers. The index did no better than predicting no change. No formation energy or thermal conductivity was compared.", "properties": {"Young's modulus": {"bar": "missed, with an error in a change of 31%, against a bar of 22% and 143% for predicting no change", "least_change_taken_as_resolved": "37%"}, "dielectric constant κ": {"bar": "missed, with an error in a change of 23%, against a bar of 15% and 40% for predicting no change", "least_change_taken_as_resolved": "27%"}, "mean bond length": {"bar": "missed, with an error in a change of 2.7% among films, against a bar of 2% and 22% for predicting no change", "least_change_taken_as_resolved": "4%"}, "mean coordination number": {"bar": "missed, with an error in a change of 13% (15% among films), against a bar of 10% and 69% for predicting no change", "least_change_taken_as_resolved": "17%"}}, "failed": {"refractive index": "an error in a change of 76%, against a bar of 3.5% and 18% for predicting no change"}}, "atoms_in_the_cell": {"C": 89, "H": 40}, "density_g_per_cm3": 1.96, "youngs_modulus_gpa": 189.237, "mean_coordination": 3.303, "mean_bond_length_angstrom": 1.447, "formation_energy_ev_per_atom": 0.207, "pressure_gpa": 6.824, "bulk_modulus_gpa": 131.087, "shear_modulus_gpa": 75.13, "failures": [], "structure_from_the_learned_potential": {"cubic_cell_side_angstrom": 9.795, "positions_angstrom": {"C": [[8.373, 1.313, 0.459], [5.347, 5.791, 6.07], [1.438, 8.008, 8.524], [6.309, 0.08, 8.86], [3.333, 8.888, 7.281], [4.868, 2.878, 4.779], [2.243, 2.973, 7.511], [8.301, 3.783, 5.773], [3.654, 4.228, 9.259], [1.063, 3.252, 6.812], [0.332, 8.223, 9.388], [7.041, 0.697, 5.367], [0.602, 0.928, 1.727], [0.327, 8.513, 5.649], [3.317, 5.213, 0.348], [7.243, 2.085, 0.012], [6.285, 1.16, 3.031], [3.973, 1.331, 8.131], [8.633, 2.521, 6.253], [5.447, 4.914, 1.582], [0.75, 8.803, 3.271], [5.717, 3.866, 0.651], [2.526, 6.981, 2.589], [4.264, 4.892, 6.185], [2.261, 6.136, 0.035], [8.974, 6.145, 5.397], [6.488, 5.463, 2.332], [1.98, 8.393, 2.406], [0.099, 2.273, 6.773], [4.824, 0.926, 3.161], [5.912, 7.814, 7.583], [7.811, 9.183, 4.994], [0.553, 2.873, 0.183], [9.668, 1.719, 0.821], [9.161, 6.909, 2.671], [9.073, 5.505, 2.773], [3.326, 6.546, 7.73], [7.099, 9.141, 9.708], [6.185, 1.472, 9.136], [0.977, 9.501, 4.605], [4.004, 5.371, 1.692], [9.311, 7.286, 0.154], [5.543, 9.219, 7.923], [1.876, 5.627, 2.829], [8.018, 9.772, 0.709], [2.774, 9.679, 2.24], [6.581, 5.449, 5.528], [7.815, 4.899, 2.332], [9.768, 9.605, 2.303], [3.057, 4.687, 2.722], [0.084, 7.549, 3.581], [7.941, 3.737, 1.625], [9.036, 5.989, 9.3], [4.945, 2.117, 8.842], [8.706, 9.047, 1.661], [0.769, 4.52, 6.29], [2.03, 0.985, 1.911], [9.277, 4.838, 5.817], [2.603, 1.679, 7.818], [2.067, 9.077, 7.859], [8.602, 7.593, 1.484], [7.088, 7.819, 5.064], [0.301, 7.083, 4.999], [4.132, 1.692, 4.23], [6.968, 1.737, 4.253], [4.32, 0.03, 7.634], [1.653, 6.581, 5.459], [3.662, 7.57, 6.684], [4.76, 3.385, 9.494], [7.001, 3.288, 0.715], [1.589, 0.648, 7.718], [3.065, 5.261, 7.001], [7.59, 6.531, 5.293], [3.773, 6.778, 2.096], [2.246, 6.85, 8.678], [6.979, 4.062, 5.324], [7.786, 1.325, 6.546], [2.907, 7.347, 5.343], [4.051, 3.729, 5.491], [5.136, 7.277, 6.387], [8.885, 9.127, 5.952], [8.791, 0.261, 7.072], [0.606, 4.98, 2.874], [0.308, 1.001, 7.306], [4.218, 0.052, 2.347], [6.249, 2.973, 4.785], [1.793, 5.471, 6.209], [2.765, 4.202, 8.078], [5.619, 7.934, 5.089]], "H": [[5.725, 7.176, 8.455], [1.52, 6.361, 0.777], [9.531, 5.917, 8.334], [5.262, 8.947, 4.987], [8.212, 9.272, 3.976], [7.068, 1.63, 7.3], [2.86, 8.278, 4.808], [9.328, 5.148, 0.125], [0.462, 0.666, 4.608], [3.021, 3.404, 5.505], [6.272, 6.309, 2.97], [1.508, 8.269, 1.421], [0.708, 3.899, 2.955], [4.861, 9.302, 1.66], [2.778, 3.673, 2.453], [6.99, 7.752, 7.437], [2.576, 1.879, 1.639], [0.818, 3.672, 0.875], [7.569, 7.25, 1.408], [2.007, 9.738, 4.86], [6.035, 0.485, 5.709], [8.457, 9.56, 7.992], [1.83, 4.612, 8.485], [7.957, 5.872, 9.141], [6.44, 1.838, 2.201], [0.934, 8.471, 6.53], [4.214, 6.373, 8.333], [3.602, 4.657, 3.665], [1.487, 2.512, 9.567], [9.749, 3.288, 9.177], [3.132, 2.001, 3.923], [0.26, 9.251, 9.703], [7.99, 1.999, 3.966], [5.195, 7.387, 4.24], [4.421, 7.561, 1.75], [3.933, 1.029, 5.092], [8.857, 3.206, 1.75], [6.775, 0.234, 2.741], [3.554, 6.715, 4.738], [6.971, 8.076, 9.739]]}}, "structure_relaxed_by_dft": {"cubic_cell_side_angstrom": 9.795, "positions_angstrom": {"C": [[8.413, 1.321, 0.45], [5.386, 5.812, 6.111], [1.392, 7.942, 8.467], [6.29, 0.064, 8.948], [3.324, 8.857, 7.31], [4.891, 2.916, 4.747], [2.238, 2.926, 7.467], [8.322, 3.783, 5.718], [3.641, 4.204, 9.246], [1.073, 3.196, 6.741], [0.302, 8.176, 9.36], [7.066, 0.799, 5.151], [0.662, 0.922, 1.725], [0.176, 8.454, 5.645], [3.299, 5.187, 0.344], [7.281, 2.086, 9.769], [6.245, 1.332, 2.898], [3.937, 1.294, 8.184], [8.63, 2.498, 6.183], [5.455, 4.896, 1.56], [0.775, 8.779, 3.303], [5.742, 3.879, 0.598], [2.551, 6.937, 2.632], [4.303, 4.929, 6.169], [2.237, 6.102, 0.052], [9.015, 6.118, 5.37], [6.487, 5.446, 2.326], [2.005, 8.35, 2.474], [0.091, 2.218, 6.679], [4.838, 0.943, 3.146], [5.865, 7.72, 7.834], [7.803, 9.319, 4.73], [0.612, 2.87, 0.176], [9.726, 1.714, 0.815], [9.157, 6.903, 2.674], [9.066, 5.487, 2.756], [3.303, 6.504, 7.752], [7.097, 9.148, 9.784], [6.191, 1.461, 9.155], [0.868, 9.465, 4.676], [4.009, 5.334, 1.68], [9.289, 7.25, 0.14], [5.506, 9.16, 8.061], [1.879, 5.581, 2.813], [8.069, 9.784, 0.718], [2.82, 9.629, 2.263], [6.652, 5.521, 5.524], [7.815, 4.894, 2.314], [0.038, 9.582, 2.287], [3.043, 4.626, 2.697], [0.103, 7.52, 3.577], [7.961, 3.758, 1.559], [8.958, 5.957, 9.285], [4.931, 2.096, 8.857], [8.768, 9.04, 1.648], [0.799, 4.477, 6.23], [2.098, 0.944, 1.898], [9.32, 4.795, 5.765], [2.581, 1.626, 7.78], [2.027, 9.025, 7.813], [8.607, 7.588, 1.49], [7.323, 8.019, 5.426], [0.325, 7.062, 4.996], [4.144, 1.72, 4.214], [6.997, 1.88, 4.092], [4.299, 9.764, 7.741], [1.7, 6.591, 5.452], [3.688, 7.544, 6.744], [4.764, 3.377, 9.468], [7.035, 3.316, 0.644], [1.536, 0.584, 7.65], [3.078, 5.239, 6.984], [7.688, 6.548, 5.361], [3.79, 6.736, 2.116], [2.197, 6.796, 8.669], [7.018, 4.126, 5.302], [7.738, 1.338, 6.427], [2.963, 7.376, 5.372], [4.062, 3.776, 5.438], [5.184, 7.257, 6.563], [8.582, 8.931, 5.915], [8.659, 0.224, 7.002], [0.587, 4.95, 2.857], [0.249, 0.917, 7.2], [4.261, 0.009, 2.374], [6.262, 3.053, 4.716], [1.832, 5.447, 6.162], [2.768, 4.166, 8.044], [5.802, 8.086, 5.476]], "H": [[5.61, 7.106, 8.713], [1.53, 6.384, 0.809], [9.375, 5.901, 8.277], [5.394, 9.08, 5.55], [8.22, 9.311, 3.739], [6.96, 1.649, 7.125], [2.895, 8.337, 4.88], [9.3, 5.097, 0.063], [0.306, 0.606, 4.641], [3.03, 3.456, 5.447], [6.254, 6.273, 2.993], [1.542, 8.216, 1.48], [0.673, 3.863, 2.948], [4.919, 9.283, 1.678], [2.751, 3.626, 2.377], [6.95, 7.634, 7.73], [2.667, 1.824, 1.613], [0.799, 3.706, 0.858], [7.56, 7.274, 1.433], [1.872, 9.744, 4.993], [6.032, 0.62, 5.42], [8.323, 9.625, 7.96], [1.832, 4.58, 8.452], [7.865, 5.849, 9.219], [6.207, 2.105, 2.137], [0.679, 8.393, 6.587], [4.165, 6.304, 8.383], [3.575, 4.552, 3.657], [1.588, 2.545, 9.63], [0.04, 3.237, 9.121], [3.144, 2.041, 3.914], [0.292, 9.198, 9.712], [8.004, 2.182, 3.782], [5.493, 7.726, 4.483], [4.464, 7.524, 1.816], [3.956, 1.061, 5.083], [8.888, 3.243, 1.67], [6.787, 0.492, 2.473], [3.641, 6.793, 4.744], [6.971, 8.084, 0.03]]}}, "run_times": ["melt and quenches on learned NEPs in LAMMPS, and an anneal on PET-MAD-S 1.6, 6 runs (129 atoms): 4,487 to 7,180 s each on 4 vCPUs (AMD EPYC, Intel Xeon).", "r²SCAN+rVV10 relaxation in VASP, 6 runs (129 atoms): 248 to 2,047 s each on 16 vCPUs (AMD EPYC, Intel Xeon).", "a step, with no result, 4 runs: 52 to 72 s each on 16 vCPUs (AMD EPYC, Intel Xeon).", "r²SCAN+rVV10 elastic constants in VASP, 6 runs (129 atoms): 552 to 1,976 s each on 16 vCPUs (AMD EPYC, Intel Xeon).", "HSE06 levels in VASP, 4 runs (129 atoms): 66 to 571 s each on 16 vCPUs (AMD EPYC, Intel Xeon).", "r²SCAN optical spectrum in VASP, 4 runs (129 atoms): 319 to 388 s each on 16 vCPUs (AMD EPYC, Intel Xeon)."]}